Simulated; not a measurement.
{"formula": "AgHg3F7", "space_group": "C2/m", "property": "band gap", "method": {"name": "HSE06, without phonons or spin–orbit coupling, but for the values that name the coupling", "program": "dft", "known_error": "In our tests on 80 compounds of Cu or Ag, HSE06 missed the measured gap by 0.35 eV on average, and was usually too narrow."}, "notes": ["The change that spin–orbit coupling makes to the gap is from HSE06 made self-consistent with it.", "Coordinates of k are in the reciprocal axes of the conventional cell."], "values": {"band_gap_eV": 1.7, "gap_type": "indirect", "valence_top_at": "zone-boundary point k = (0, 0, 0.5)", "conduction_bottom_at": "Γ", "least_direct_gap_eV": 1.76, "least_direct_gap_at": "Γ", "band_gap_with_spin_orbit_eV": 1.64, "least_direct_gap_with_spin_orbit_eV": 1.68}, "structure": {"cell": {"a": 7.677, "b": 8.192, "c": 6.447, "beta": 121.92}, "sites": [["Ag", "2a", 0, 0, 0], ["Hg", "2b", 0, 0.5, 0], ["Hg", "4h", 0, 0.2701, 0.5], ["F", "2c", 0, 0, 0.5], ["F", "4i", 0.3545, 0, 0.2427], ["F", "8j", 0.1384, 0.2751, 0.2457]], "relaxed_in": "r²SCAN", "starting_structure": "a calculated one from the Alexandria database"}, "ground_state": {"method": "r²SCAN", "program": "dft", "energy_above_hull_meV_per_atom": 51, "band_gap_eV": 0.25, "band_gap_with_spin_orbit_eV": 0.2, "magnetic_order": "none"}, "notes_on_the_results": {"notes": ["The coupling changes the ground state's gap by at most a third, and on average narrows its direct gaps by under a third of the least one, so the bands are taken not to be inverted by it."]}, "run_times": {"this_property": ["HSE06 single point with band energies, 2 runs (11 atoms): 27 s (100 k-points, bands at 4 k-points) and 31 s (75 k-points, bands at 5 k-points) on 16 vCPUs (Intel Xeon).", "HSE06+SOC single point with band energies (11 atoms, 75 k-points, bands at 1 k-point): 2.0 min on 32 vCPUs (Intel Xeon).", "Together these used 81 vCPU-minutes."]}}